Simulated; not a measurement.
{"formula": "CoHf6N4", "space_group": "Cmcm", "property": "relaxed structure and formation energy", "method": {"name": "r²SCAN", "program": "dft", "known_error": "On magnetic metals in our tests, it missed measured formation enthalpies by 0.08 eV per atom and volumes by 2% on average. Its competing phases and elements may have used any of our builds. Put on one zero, their energies agreed within 0.13 meV per atom in nine of ten, but about one magnetic run in fifty ended in another state."}, "notes": ["A learned potential took the relaxation's first steps, and DFT finished it. No distortion of lower symmetry was looked for, except any that an order of spins or orbitals brings, so the crystal may be unstable against one.", "The values with spin–orbit coupling rest on a further run, with no atom moved and the spins started along c. All the others leave it out.", "The hull is built from a list of measured and predicted phases of these elements, in the same method. Most of those were relaxed by a learned potential and then loosely by DFT, which in a few left the potential's cell as it was.", "In our tests the cohesive energies of 22 transition metals missed by 0.4 eV per atom on average, and a compound carries its elements' errors in proportion.", "The states at the Fermi level are averaged over about 0.1 eV.", "A label such as Hf1 counts that element's sites, in the structure's order.", "Our list of phases has no other structure of this formula, so none was compared.", "r²SCAN can give a metal moments that are too large, or that the real one lacks, and can choose the wrong order."], "values": {"formation_energy_eV_per_atom": -1.504, "energy_above_hull_meV_per_atom": 1, "cohesive_energy_eV_per_atom": 7.15, "band_gap_eV": 0.0, "states_at_fermi_level_per_eV_per_atom": 0.32, "unenhanced_sommerfeld_coefficient_mJ_per_K2_per_mol_of_atoms": 0.75, "density_g_per_cm3": 13.42, "volume_Å3_per_atom": 13.34, "magnetic_order": "antiferromagnetic", "kind_of_order_is_decided_in_this_method": true, "net_moment_μB_per_formula_unit": 0.0, "formation_energy_with_spin_orbit_eV_per_atom": -1.503, "band_gap_with_spin_orbit_eV": 0.0, "states_at_fermi_level_with_spin_orbit_per_eV_per_atom": 0.32, "dimensions_of_bonding": 3, "is_polar": false, "nearest_neighbours_Å": {"Hf–N": 2.24, "Co–Hf": 2.54}, "neighbours": {"Co": "8 Hf (2 at 2.54, 4 at 2.59 and 2 at 3.08 Å)", "Hf1": "6 N (2 at 2.25 and 4 at 2.29 Å) and 12 Hf at 3.12 to 3.27 Å [HfN₆ octahedron]", "Hf2": "2 N at 2.31 Å, 2 Co at 2.54 Å and 10 Hf (4 at 3.14, 2 at 3.22 and 4 at 3.33 Å)", "Hf3": "5 N (3 at 2.25 and 2 at 2.31 Å), 1 Co at 3.08 Å and 12 Hf at 3.16 to 3.33 Å", "Hf4": "3 N (1 at 2.24 and 2 at 2.27 Å), 2 Co at 2.59 Å and 10 Hf at 3.12 to 3.22 Å", "N1 and N2": "6 Hf at 2.24 to 2.31 Å"}, "shortest_distances_of_other_pairs_Å": {"Co–Co": 3.22}, "lowest_mixture_of_other_formulas": [{"formula": "Hf4CoN2", "space_group": "Cmcm", "share_of_atoms": 0.636, "formation_energy_eV_per_atom": -1.27, "structure_is_from": "Alexandria"}, {"formula": "HfN", "space_group": "P6_3/mmc", "share_of_atoms": 0.364, "formation_energy_eV_per_atom": -1.918, "structure_is_from": "OQMD"}], "energy_above_that_mixture_meV_per_atom": 1}, "structure": {"cell": {"a": 3.22, "b": 10.815, "c": 16.854}, "sites": [["Co", "4c", 0, 0.16, 0.25], ["Hf", "4a", 0, 0, 0], ["Hf", "4c", 0, 0.8414, 0.25], ["Hf", "8f", 0, 0.2738, 0.0824], ["Hf", "8f", 0, 0.4571, 0.6562], ["N", "8f", 0, 0.0934, 0.6194], ["N", "8f", 0, 0.3624, 0.5383]], "relaxed_in": "r²SCAN", "before_relaxation": {"source": "a calculated one from the Alexandria database", "space_group": "Cmcm", "cell": {"a": 3.234, "b": 10.834, "c": 16.88}, "sites": [["Co", "4c", 0, 0.1597, 0.25], ["Hf", "4a", 0, 0, 0], ["Hf", "4c", 0, 0.8385, 0.25], ["Hf", "8f", 0, 0.2739, 0.0815], ["Hf", "8f", 0, 0.4576, 0.6559], ["N", "8f", 0, 0.0938, 0.6202], ["N", "8f", 0, 0.363, 0.539]]}}, "notes_on_the_results": {"notes": ["Through its 2 to 6 N, each Hf shares edges with 0 to 12 Hf, and corners with 6 to 10 Hf (Hf–N–Hf 86 to 179°). That count leaves out Co.", "The formation energy is relative to ferromagnetic fcc Co (lower in r²SCAN than its usual form), hcp Hf and N₂ molecules.", "The HfN in the mixture lies 39 meV per atom below a measured form, which is in space group Fm-3m (COD 1539063).", "The relaxed crystal is itself among the listed phases, one from Alexandria."]}, "run_times": {"relaxation_and_ground_state": ["The learned potential PET-OMat, first guess at the structure, which DFT may not use (22 atoms): 11 s on 4 vCPUs (Intel Xeon).", "r²SCAN single point, 10 runs: from 26 s (22 atoms, 40 k-points, spin-polarised) to 16 min (22 atoms, 640 k-points, spin-polarised) on 4 vCPUs, summing to 48 min.", "r²SCAN single point, 7 runs: from 20 s (22 atoms, 160 k-points, light settings) to 5.4 min (22 atoms, 640 k-points, spin-polarised) on 16 vCPUs, summing to 13 min.", "r²SCAN single point, 2 runs (88 atoms, 40 k-points, spin-polarised, light settings): 11 to 13 s each on one H100 GPU.", "r²SCAN single point (88 atoms, 160 k-points, spin-polarised): 21 min on 32 vCPUs (Intel Xeon).", "r²SCAN relaxation, 2 runs (22 atoms, 160 k-points, 5 steps): 1.9 min and 2.6 min (spin-polarised) on 4 vCPUs (Intel Xeon).", "r²SCAN relaxation (88 atoms, 40 k-points, spin-polarised, 5 steps): 16 min on 16 vCPUs (AMD EPYC).", "r²SCAN single point with band energies (22 atoms, 640 k-points, bands at 164 k-points, spin-polarised): 14 s on one H100 GPU.", "r²SCAN single point with density of states (22 atoms, 96 k-points, 768-point k-mesh for the density of states, spin-polarised): 2.9 min on 4 vCPUs (Intel Xeon 6975P-C).", "r²SCAN+SOC single point with density of states (22 atoms, 96 k-points, 768-point k-mesh for the density of states): 4.0 min on 16 vCPUs (AMD EPYC 9R45).", "Together these used 23 vCPU-hours and 38 s of an H100."]}}